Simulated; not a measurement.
{"formula": "K3LaU2S6", "space_group": "C2/m", "property": "a calculation that gave no result", "of": {"calculation": "an absorption spectrum", "settings": {"gap": "HSE06", "wavelength": 589, "thickness": 500}}, "method": {"name": "an absorption spectrum, for the crystal as relaxed in r²SCAN+rVV10", "program": "dft"}, "notes": ["The remaining notes are on the crystal's structure and ground state.", "A partly filled 5f shell has several states in r²SCAN, and a calculation can end in one that is up to 0.1 eV per atom above the lowest, with another gap and another ranking of the magnetic orders.", "The ground state's moments on uranium are the spins alone, without the orbital moments that spin–orbit coupling brings. The real moments on uranium, and their order, may be quite different, or they may vanish.", "With spin–orbit coupling a gap in r²SCAN+rVV10 is usually too narrow, so it needn't be nearer the real one than the gap without.", "r²SCAN+rVV10 can choose the wrong magnetic order, or give one to a crystal that really has none."], "caution": "The crystal's structure or ground state is in some doubt; see the notes after the results.", "structure": {"cell": {"a": 7.252, "b": 12.555, "c": 7.659, "beta": 108.38}, "sites": [["K", "2a", 0, 0, 0], ["K", "4g", 0, 0.3346, 0], ["La", "2d", 0, 0.5, 0.5], ["U", "4h", 0, 0.1668, 0.5], ["S", "4i", 0.2297, 0, 0.7103], ["S", "8j", 0.2405, 0.3297, 0.7098]], "relaxed_in": "r²SCAN+rVV10", "starting_structure": "a calculated one from the Alexandria database"}, "ground_state": {"method": "r²SCAN+rVV10", "program": "dft", "energy_above_hull_meV_per_atom": 2, "magnetic_order": "ferromagnetic", "kind_of_order_is_decided_in_this_method": false}, "notes_on_the_results": {"notes": ["The electrons settled in another state when the spectrum was calculated.", "The remaining notes are on the crystal's structure and ground state.", "The magnetic order is undecided, since an order that lay near or below parallel spins in rougher runs has no final run on this structure.", "In r²SCAN+rVV10, a gap as narrow as this crystal's is often half the real one, or less."]}, "run_times": {"this_calculation": ["r²SCAN+rVV10 single point with independent-particle optics (12 atoms, 5×5×5 k-mesh, 1 k-point for the optics, 52 empty bands, spin-polarised): 13 min on 16 vCPUs (Intel Xeon)."]}}